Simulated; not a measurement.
{"formula": "Ce2SeS2", "space_group": "Immm", "property": "refractive index and optical absorption", "method": {"name": "r²SCAN+rVV10 by independent particles, moved to HSE06's gap, without excitons, local fields, phonons or spin–orbit coupling", "program": "dft", "known_error": "We have no test on magnets, and in our tests on 54 other crystals with direct gaps over 1.2 eV, it missed the refractive index measured below the gap by 3% on average."}, "notes": ["Spin–orbit coupling, which is left out, splits a partly filled f shell, and may change the gap and this spectrum markedly.", "The onsets share the error of HSE06's gap. We have no test on such magnets, and in our tests on 44 magnetic insulators of 3d metals HSE06 missed the measured gap by 0.7 eV on average.", "The remaining notes are on the crystal's structure and ground state.", "r²SCAN leaves the 4f electron of trivalent Ce at the Fermi level, which can make an insulator a metal. A partly filled 4f shell has several states in r²SCAN, and a calculation can end in one that is up to 0.1 eV per atom above the lowest.", "Beside the open 4f shell of trivalent Ce, Eu or Yb, the gap in r²SCAN+rVV10 usually opens at the 4f levels, and was 4 to 8 times too narrow in our tests on five oxides.", "r²SCAN+rVV10 can choose the wrong magnetic order, or give one to a crystal that really has none."], "caution": "Some of these results are doubtful; see the notes after them.", "structure": {"cell": {"a": 4.259, "b": 5.523, "c": 13.491}, "sites": [["Ce", "4i", 0, 0, 0.1572], ["Se", "2b", 0, 0.5, 0.5], ["S", "4j", 0.5, 0, 0.2961]], "relaxed_in": "r²SCAN+rVV10", "starting_structure": "a calculated one from the Alexandria database"}, "values": {"refractive_index_at_long_wavelengths": 2.13, "electronic_permittivity": 4.56, "refractive_index_at_589_nm": 2.21, "refractive_index_at_589_nm_by_polarisation": {"along a": 2.26, "along b": 2.18, "along c": 2.19}, "birefringence_at_long_wavelengths": 0.076, "birefringence_at_589_nm": 0.082, "abbe_number": 20, "onset_of_direct_absorption_at_1_per_μm_eV": 3.05, "onset_above_band_gap_eV": 0.2, "onset_of_direct_absorption_at_10_per_μm_eV": 5.02, "direct_absorption_at_589_nm_per_μm": 0, "efficiency_of_an_ideal_solar_cell_0.5_μm_thick_by_direct_absorption_percent": 4.0}, "ground_state": {"method": "r²SCAN+rVV10", "program": "dft", "energy_above_hull_meV_per_atom": 84, "magnetic_order": "antiferromagnetic", "kind_of_order_is_decided_in_this_method": false}, "notes_on_the_results": {"notes": ["Every transition is moved up by 2.23 eV, which makes the least direct gap 2.85 eV, as in HSE06. That is also its band gap.", "The transition across r²SCAN+rVV10's least direct gap is forbidden or nearly so: its Kane energy 2|p|²/m is under 0.01 eV. The first transition at that point whose mean Kane energy is 1 eV or more lies 2.20 eV higher.", "Some polarisation reaches 1 per μm at 2.92 eV, and at 3.10 eV all of them do, a spread of 0.18 eV. By axis, it is first reached at 3.09 eV along a, 2.92 eV along b and 3.08 eV along c.", "Up to 10 eV, the mean ε₂, smoothed by 0.1 eV, has 5 peaks, of which the lowest in energy and the most prominent are 0.41 at 3.3 eV, 6.9 at 6.1 eV, 5.9 at 7.8 eV and 6.8 at 9.5 eV.", "Sunlight (AM1.5G) offers 2.7 mA/cm² above the band gap of 2.85 eV, of which a film 500 nm thick on a mirror, with no reflection at its front, absorbs 1.7. With only the radiative loss of a perfect absorber with that gap, a film's efficiency would be 4.0%. That is as uncertain as the absorption near the edge.", "The shift exceeds the gap that it corrects, so the strength of the absorption near the edge is uncertain. Where that absorption is strong, the index is uncertain too, even at long wavelengths. In a magnet one shift for all transitions is crude, and those within an ion's own shell, which colour many such crystals, are missing. r²SCAN+rVV10 misplaces the f levels of Ce, so the transitions from or to them are unreliable.", "The order of its spins splits polarisations that the given structure makes alike, so the spread of the onsets is unsure, and the birefringence may owe something to that order.", "The remaining notes are on the crystal's structure and ground state.", "The magnetic order is undecided, since the lowest states are too close to rank with confidence."]}, "run_times": {"this_property": ["HSE06 single point with band energies (10 atoms, 30 k-points, bands at 4 k-points, spin-polarised): 15 min on 16 vCPUs (Intel Xeon).", "r²SCAN+rVV10 single point with independent-particle optics, 2 runs (10 atoms, 135 k-points, spin-polarised): 4.1 min (1 k-point for the optics, 65 empty bands) and 22 min (104 empty bands, k·p interpolation between the k-points) on 16 vCPUs (Intel Xeon).", "Together these used 11 vCPU-hours."]}}